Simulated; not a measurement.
{"formula": "Cu4InP10", "space_group": "R3m", "property": "plasma frequency and Fermi velocity", "method": {"name": "r²SCAN", "program": "The DFT code and BoltzTraP2 26.3.1", "known_error": "In our tests on 28 metals, its plasma frequencies missed the measured ones by 13% in the median and were mostly too high, most of all in the magnets Fe and FeSn, at 1.7 and 2.6 times the measured."}, "notes": ["BoltzTraP2 interpolated the bands from 85 irreducible k-points. The sums over the Fermi surface are at 300 K, without spin–orbit coupling. The plasma frequency is Drude's, unscreened. All electrons are taken to have one mean free path λ, which isn't calculated. Correlations that make electrons heavier are left out."], "structure": {"cell": {"a": 7.285, "c": 17.74}, "sites": [["Cu", "3a", 0, 0, 0], ["Cu", "9b", 0.1711, 0.8289, 0.4598], ["In", "3a", 0, 0, 0.5719], ["P", "3a", 0, 0, 0.1272], ["P", "9b", 0.1629, 0.8371, 0.3336], ["P", "9b", 0.1705, 0.8295, 0.8354], ["P", "9b", 0.1698, 0.8302, 0.9587]], "relaxed_in": "r²SCAN", "starting_structure": "a calculated one, made by putting other elements into a structure from the Materials Project or the Crystallography Open Database and relaxing it with the learned potential PET-OMat"}, "values": {"plasma_frequency_eV": 2.21, "rms_fermi_velocity_1e5_m_per_s": 3.13, "resistivity_times_mean_free_path_1e-16_ohm_m2": 37.1, "lowest_plasma_frequency_eV": 1.99, "highest_plasma_frequency_eV": 2.32, "resistivity_times_mean_free_path_along_best_axis_1e-16_ohm_m2": 35.7, "resistivity_times_mean_free_path_along_worst_axis_1e-16_ohm_m2": 40.2}, "ground_state": {"method": "r²SCAN", "program": "dft", "energy_above_hull_meV_per_atom": 31, "magnetic_order": "none"}, "notes_on_the_results": {"notes": ["The plasma frequency is 2.32 eV in the ab plane and 1.99 along c, with a root mean square of 2.21. On their own k-mesh, these sums have 0.35 states per eV and atom at the Fermi level.", "The resistivity times λ is 35.7 × 10⁻¹⁶ Ω m² in the ab plane and 40.2 along c, with a harmonic mean of 37.1.", "The remaining notes are on the crystal's structure and ground state.", "The ground state's Fermi level lies about 0.4 eV below a gap of about 1.0 eV, with 1 hole between them for every 15 atoms."]}, "run_times": {"this_property": ["r²SCAN single point with band energies, 3 runs (15 atoms, 6×6×6 k-mesh): from 13 s (bands at 44 k-points) to 34 s (bands at 320 k-points) on 16 vCPUs (AMD EPYC), summing to 64 s.", "BoltzTraP2, band interpolation and Boltzmann transport, 2 runs (15 atoms, 6 bands): 3 s (44 irreducible k-points) and 3 s (85 irreducible k-points) on 4 vCPUs (AMD EPYC).", "Together these used 17 vCPU-minutes."]}}